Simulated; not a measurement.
{"formula": "Mg2Ni6N", "space_group": "Fm-3m", "property": "relaxed structure and formation energy", "method": {"name": "r²SCAN", "program": "dft", "known_error": "On magnetic metals in our tests, it missed measured formation enthalpies by 0.08 eV per atom and volumes by 2% on average. Its competing phases and elements may have used any of our builds. Put on one zero, their energies agreed within 0.13 meV per atom in nine of ten, but about one magnetic run in fifty ended in another state."}, "notes": ["A learned potential took the relaxation's first steps, and DFT finished it. No distortion of lower symmetry was looked for, except any that an order of spins or orbitals brings, so the crystal may be unstable against one.", "The hull is built from a list of measured and predicted phases of these elements, in the same method. Most of those were relaxed by a learned potential and then loosely by DFT, which in a few left the potential's cell as it was.", "In our tests the cohesive energies of 22 transition metals missed by 0.4 eV per atom on average, and a compound carries its elements' errors in proportion.", "The states at the Fermi level are averaged over about 0.1 eV.", "The formation energy is relative to hcp Mg, ferromagnetic fcc Ni and N₂ molecules.", "Our list of phases has no other structure of this formula, so none was compared."], "caution": "Some of these results are doubtful; see the notes after them.", "values": {"formation_energy_eV_per_atom": -0.171, "energy_above_hull_meV_per_atom": 113, "cohesive_energy_eV_per_atom": 4.18, "band_gap_eV": 0.0, "states_at_fermi_level_per_eV_per_atom": 0.55, "unenhanced_sommerfeld_coefficient_mJ_per_K2_per_mol_of_atoms": 1.31, "density_g_per_cm3": 6.94, "volume_Å3_per_atom": 11.03, "magnetic_order": "ferromagnetic", "kind_of_order_is_decided_in_this_method": false, "net_moment_μB_per_formula_unit": 0.79, "dimensions_of_bonding": 3, "is_polar": false, "nearest_neighbours_Å": {"Ni–N": 1.88, "Mg–Ni": 2.6}, "neighbours": {"Mg": "12 Ni at 2.60 Å [cuboctahedron]", "Ni": "1 N at 1.88 Å, 8 Ni (4 at 2.54 and 4 at 2.65 Å) and 4 Mg at 2.60 Å", "N": "6 Ni at 1.88 Å [NNi₆ octahedron]"}, "shortest_distances_of_other_pairs_Å": {"Mg–Mg": 3.67}, "lowest_mixture_of_other_formulas": [{"formula": "Ni", "share_of_atoms": 0.556}, {"formula": "Mg3N2", "space_group": "Ia-3", "share_of_atoms": 0.278, "formation_energy_eV_per_atom": -0.922, "structure_is_from": "the Materials Project"}, {"formula": "MgNi2", "space_group": "P6_3/mmc", "share_of_atoms": 0.167, "formation_energy_eV_per_atom": -0.167, "structure_is_from": "the Materials Project"}], "energy_above_that_mixture_meV_per_atom": 113}, "structure": {"cell": {"a": 7.35}, "sites": [["Mg", "8c", 0.25, 0.25, 0.25], ["Ni", "24e", 0.2552, 0, 0], ["N", "4a", 0, 0, 0]], "relaxed_in": "r²SCAN", "before_relaxation": {"source": "a calculated one from the Alexandria database", "space_group": "Fm-3m", "cell": {"a": 7.416}, "sites": [["Mg", "8c", 0.25, 0.25, 0.25], ["Ni", "24e", 0.2553, 0, 0], ["N", "4a", 0, 0, 0]]}}, "notes_on_the_results": {"notes": ["The magnetic order is undecided, since the lowest states are too close to rank with confidence. DFT often gives a metal weak moments that the real one lacks, so this one's may not be real."]}, "run_times": {"relaxation_and_ground_state": ["The learned potential PET-OMat, first guess at the structure, which DFT may not use (9 atoms): 6 s on 4 vCPUs (Intel Xeon).", "r²SCAN single point, 10 runs: from 5 s (9 atoms, 432 k-points, light settings) to 23 s (9 atoms, 432 k-points, spin-polarised, light settings) on 4 vCPUs (AMD EPYC), summing to 2.0 min.", "r²SCAN single point, 2 runs (18 atoms, 256 k-points, spin-polarised, light settings): 9 to 11 s each on 16 vCPUs (AMD EPYC).", "r²SCAN relaxation (9 atoms, 7×7×7 k-mesh, spin-polarised, 5 steps): 7 s on 4 vCPUs (AMD EPYC).", "r²SCAN single point with band energies (9 atoms, 1,024 k-points, bands at 96 k-points, spin-polarised): 11 s on 16 vCPUs (AMD EPYC).", "Together these used 17 vCPU-minutes."]}}